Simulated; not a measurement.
{"material": "amorphous Al₅₅Si₂₆B₁₉ oxide", "family": "silicate glasses and oxynitrides", "design": {"base": "Al", "second": "Si", "second_percent": 26, "third": "B", "third_percent": 19, "fourth": null, "fourth_percent": 0, "nitrogen": 0}, "nominal_atomic_percent": {"Al": 20.91, "B": 7.22, "O": 61.98, "Si": 9.89}, "method": "One cell of this glass, which learned potentials quenched from the melt and DFT then relaxed. One cell's values scatter about the glass's. Springs kept the hot anions from pairing. So fast a quench leaves more disorder than a real glass has, and the composition may really crystallise or unmix. VASP then calculated the cells in r²SCAN+rVV10 at one k-point, without spin. A learned potential proposes how the ions follow a strain or a field, and directions in which it slides are pinned. That can leave one cell's modulus a fifth too high. The moduli are Voigt's averages, an upper bound. Neighbours are counted within 1.32 times the cation's usual distance to its three nearest anions, and their means are over the cations. The mean bond length averages each kind of bond's median. The formation energy is from the elements' crystals and molecules, with no correction. The electrons' responses are plain r²SCAN's. The spectrum is of independent electrons on a finer mesh, with the empty bands raised by HSE06's shift. Tauc's line is fitted where α is 30,000 to 200,000 per cm, and no gap is given where it ends well below the cells' lowest transitions. The index is at 633 nm, from ε∞ in a finite field, with that spectrum's dispersion.", "check_against_measurements": {"summary": "Against measurements on dense films and bulk glasses of oxides and oxynitrides, this method's mean error, and its root-mean-square error in a change, were: density 1% low and 5% (45 cases); Young's modulus 18% low and 21% (29 cases); index 1% high and 3% (34 cases); dielectric constant κ 3% low and 37% (76 cases); Tauc gap 13% low and 23% (31 cases, and 1 with no value). Over amorphous materials of all sorts, they were 1% high and 2% for 50 bond lengths, and 1% high and 13% for 53 coordination numbers. No formation energy or thermal conductivity was compared.", "properties": {"density": {"bar": "met", "least_change_taken_as_resolved": "12%"}, "Young's modulus": {"bar": "missed, with an error in a change of 21% (23% among films), against a bar of 11% and 64% for predicting no change", "least_change_taken_as_resolved": "26%"}, "refractive index": {"bar": "missed, with an error in a change of 4.1% among films, against a bar of 3.5% and 19% for predicting no change", "least_change_taken_as_resolved": "7%"}, "dielectric constant κ": {"bar": "missed, with an error in a change of 37% (45% among films), against a bar of 15% and 90% for predicting no change", "least_change_taken_as_resolved": "45%"}, "Tauc gap": {"bar": "missed, with an error in a change of 23%, against a bar of 9% and 39% for predicting no change", "least_change_taken_as_resolved": "26%"}, "mean bond length": {"bar": "missed, with an error in a change of 2.7% among films, against a bar of 2% and 22% for predicting no change", "least_change_taken_as_resolved": "4%"}, "mean coordination number": {"bar": "missed, with an error in a change of 13% (15% among films), against a bar of 10% and 69% for predicting no change", "least_change_taken_as_resolved": "17%"}}}, "atoms_in_the_cell": {"Al": 21, "B": 7, "O": 62, "Si": 10}, "density_g_per_cm3": 2.662, "youngs_modulus_gpa": 80.999, "mean_coordination": 4.079, "mean_bond_length_angstrom": 1.696, "formation_energy_ev_per_atom": -2.994, "static_dielectric_constant": 6.455, "refractive_index": 1.582, "tauc_gap_ev": 6.355, "bulk_modulus_gpa": 48.521, "shear_modulus_gpa": 33.148, "electronic_dielectric_constant": 2.47, "hse06_gap_between_levels_at_gamma_ev": 5.968, "failures": [], "structure_from_the_learned_potential": {"cubic_cell_side_angstrom": 10.621, "positions_angstrom": {"Al": [[5.281, 9.691, 4.03], [3.851, 9.183, 6.761], [5.045, 2.594, 1.068], [9.579, 4.905, 10.084], [9.47, 10.059, 7.123], [2.92, 3.38, 6.275], [7.448, 9.712, 8.834], [9.617, 5.997, 4.963], [4.391, 9.64, 1.39], [9.769, 1.175, 1.869], [5.841, 3.791, 6.884], [3.212, 2.689, 3.221], [1.195, 6.333, 0.107], [4.106, 5.253, 4.928], [1.417, 10.323, 2.953], [3.716, 1.151, 7.492], [8.672, 3.404, 5.877], [9.864, 8.261, 10.099], [2.807, 6.559, 7.39], [6.543, 0.85, 6.428], [6.461, 1.289, 3.012]], "B": [[8.861, 7.983, 2.284], [6.893, 5.2, 4.533], [3.216, 1.197, 10.125], [4.282, 7.031, 2.84], [3.093, 0.597, 4.87], [0.23, 6.385, 2.581], [1.183, 10.167, 7.347]], "O": [[9.888, 4.718, 6.253], [4.925, 2.644, 2.827], [7.149, 2.664, 6.507], [6.241, 4.731, 8.263], [3.992, 7.808, 8.087], [5.325, 6.571, 10.065], [5.163, 4.184, 0.136], [9.613, 6.94, 2.927], [4.327, 6.055, 1.854], [3.955, 1.287, 0.663], [2.834, 5.839, 10.285], [0.25, 0.427, 7.67], [9.07, 8.402, 1.039], [0.023, 0.625, 3.517], [2.814, 1.44, 5.879], [1.107, 6.941, 1.754], [9.132, 9.115, 8.757], [3.775, 10.017, 5.015], [0.355, 5.103, 3.119], [3.594, 5.197, 6.61], [6.886, 2.575, 9.553], [1.019, 8.584, 10.222], [0.403, 10.532, 1.351], [1.401, 9.067, 4.123], [6.679, 6.307, 3.794], [5.453, 10.545, 2.472], [10.189, 6.557, 9.937], [8.123, 4.62, 4.633], [10.016, 4.083, 8.651], [4.482, 2.744, 6.9], [9.472, 2.052, 5.309], [6.156, 0.695, 4.705], [3.167, 3.8, 4.569], [7.881, 4.837, 10.46], [0.574, 9.022, 6.708], [4.499, 9.037, 10.402], [6.122, 8.578, 5.072], [3.87, 6.657, 4.053], [0.409, 4.658, 0.541], [2.7, 0.977, 3.585], [4.658, 8.334, 2.655], [2.705, 7.855, 6.125], [10.229, 2.805, 2.181], [9.019, 1.374, 0.293], [3.603, 1.869, 9.05], [2.601, 9.663, 1.634], [0.525, 6.797, 5.167], [7.78, 0.107, 7.43], [8.423, 7.185, 5.467], [1.245, 5.941, 7.856], [9.111, 10.076, 5.367], [5.812, 4.71, 5.275], [2.22, 3.403, 2.008], [8.29, 0.98, 3.123], [5.047, 0.005, 7.166], [2.557, 10.216, 7.508], [6.689, 1.993, 1.32], [1.427, 3.437, 7.062], [6.434, 8.372, 8.603], [2.125, 0.384, 10.038], [6.891, 0.028, 10.158], [7.872, 8.484, 3.092]], "Si": [[0.688, 3.912, 1.984], [6.642, 4.181, 9.702], [5.09, 8.001, 9.335], [7.479, 1.437, 10.593], [1.239, 8.177, 5.417], [4.299, 5.693, 0.298], [7.323, 7.718, 4.441], [1.54, 9.887, 0.383], [0.406, 4.575, 7.508], [9.332, 0.728, 4.443]]}}, "structure_relaxed_by_dft": {"cubic_cell_side_angstrom": 10.611, "positions_angstrom": {"Al": [[5.276, 9.681, 4.026], [3.864, 9.167, 6.756], [5.043, 2.594, 1.075], [9.563, 4.906, 10.08], [9.471, 10.047, 7.114], [2.913, 3.364, 6.276], [7.441, 9.711, 8.813], [9.606, 5.99, 4.942], [4.398, 9.627, 1.389], [9.761, 1.163, 1.866], [5.834, 3.796, 6.867], [3.207, 2.69, 3.219], [1.194, 6.348, 0.088], [4.088, 5.246, 4.927], [1.423, 10.311, 2.95], [3.718, 1.145, 7.492], [8.67, 3.4, 5.86], [9.848, 8.261, 10.092], [2.808, 6.55, 7.394], [6.534, 0.868, 6.424], [6.458, 1.293, 3.015]], "B": [[8.851, 7.989, 2.291], [6.88, 5.191, 4.515], [3.2, 1.216, 10.112], [4.266, 7.024, 2.841], [3.083, 0.594, 4.872], [0.241, 6.389, 2.579], [1.192, 10.157, 7.351]], "O": [[9.883, 4.71, 6.234], [4.926, 2.639, 2.837], [7.148, 2.671, 6.5], [6.228, 4.731, 8.252], [4.001, 7.79, 8.081], [5.337, 6.559, 10.063], [5.158, 4.177, 0.137], [9.612, 6.948, 2.935], [4.32, 6.047, 1.851], [3.954, 1.292, 0.656], [2.834, 5.838, 10.259], [0.256, 0.429, 7.673], [9.058, 8.41, 1.042], [0.024, 0.616, 3.511], [2.799, 1.435, 5.885], [1.117, 6.938, 1.745], [9.127, 9.116, 8.745], [3.776, 10.01, 5.016], [0.349, 5.098, 3.108], [3.593, 5.185, 6.615], [6.879, 2.573, 9.538], [1.025, 8.561, 10.206], [0.401, 10.508, 1.349], [1.414, 9.062, 4.124], [6.67, 6.306, 3.78], [5.452, 10.539, 2.47], [10.16, 6.559, 9.935], [8.115, 4.611, 4.615], [9.982, 4.09, 8.639], [4.488, 2.728, 6.882], [9.463, 2.035, 5.312], [6.158, 0.694, 4.704], [3.154, 3.791, 4.571], [7.867, 4.83, 10.468], [0.573, 9.014, 6.701], [4.493, 9.021, 10.391], [6.103, 8.567, 5.08], [3.834, 6.643, 4.049], [0.411, 4.662, 0.532], [2.695, 0.98, 3.582], [4.654, 8.327, 2.657], [2.705, 7.847, 6.131], [10.23, 2.792, 2.173], [9.014, 1.36, 0.289], [3.565, 1.902, 9.032], [2.608, 9.656, 1.632], [0.528, 6.784, 5.15], [7.779, 0.118, 7.414], [8.406, 7.161, 5.472], [1.24, 5.941, 7.858], [9.109, 10.046, 5.359], [5.795, 4.705, 5.261], [2.229, 3.409, 1.997], [8.283, 0.975, 3.118], [5.053, 0.003, 7.17], [2.57, 10.196, 7.511], [6.686, 1.992, 1.32], [1.42, 3.433, 7.064], [6.443, 8.357, 8.59], [2.114, 0.389, 10.03], [6.876, 0.027, 10.141], [7.863, 8.491, 3.106]], "Si": [[0.69, 3.909, 1.972], [6.633, 4.18, 9.692], [5.098, 7.985, 9.325], [7.472, 1.436, 10.579], [1.244, 8.163, 5.412], [4.295, 5.685, 0.297], [7.311, 7.71, 4.448], [1.543, 9.872, 0.381], [0.396, 4.575, 7.501], [9.322, 0.714, 4.437]]}}, "run_times": ["melt and quench on the learned potential PET-MAD-S 1.6, 6 runs (97 to 100 atoms): 4,096 to 7,042 s each on 4 vCPUs (AMD EPYC).", "r²SCAN+rVV10 relaxation in VASP, 6 runs (97 to 100 atoms): 176 to 373 s each on 16 vCPUs (AMD EPYC, Intel Xeon).", "r²SCAN response to a field in VASP, 4 runs (97 to 100 atoms): 400 to 639 s each on 16 vCPUs (Intel Xeon).", "r²SCAN+rVV10 force constants in VASP, 4 runs (97 to 100 atoms): 402 to 674 s each on 16 vCPUs (AMD EPYC, Intel Xeon).", "r²SCAN+rVV10 elastic constants in VASP, 6 runs (97 to 100 atoms): 513 to 877 s each on 16 vCPUs (AMD EPYC, Intel Xeon).", "HSE06 levels in VASP, 4 runs (97 to 100 atoms): 79 to 121 s each on 16 vCPUs (AMD EPYC, Intel Xeon).", "r²SCAN optical spectrum in VASP, 4 runs (97 to 100 atoms): 267 to 545 s each on 16 vCPUs (AMD EPYC, Intel Xeon)."]}